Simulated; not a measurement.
{"formula": "CoIrPt6", "space_group": "I4/mmm", "property": "electric field gradients and quadrupole couplings", "method": {"name": "r²SCAN", "program": "dft", "known_error": "These runs use the DFT code's usual PAW data, as the ground state did."}, "notes": ["The gradients are for atoms at rest. Vzz is the tensor's principal value of largest size. A coupling is the size of eQVzz/h, for the isotope's tabulated quadrupole moment Q (Stone, IAEA, INDC(NDS)-0833, 2021). A site's number counts its element's sites in the structure's order.", "Spin–orbit coupling is left out, which can move the gradients at and beside Ir and Pt. In our tests it moved some heavy elements' by next to nothing, and Bi's in Bi₂Se₃ by over half.", "The gradients are those of the magnetic state, whose order, uneven filling of the orbitals or slight distortion can give a site a gradient or an asymmetry that the structure's symmetry forbids. Where it makes a site's atoms differ, the largest is given. An NQR line leaves out the hyperfine field of that order, which would split it.", "The remaining notes are on the crystal's structure and ground state.", "r²SCAN puts the magnetic metals Cr, Fe and Co too low in energy beside many of their compounds, so one that has been made can seem unstable, most of all where that element is among its competing phases.", "r²SCAN can give a metal moments that are too large, or that the real one lacks, and can choose the wrong order."], "caution": "Some of these results are doubtful; see the notes after them.", "values": {"sites": {"Co": {"Vzz_1e21_V_per_m2": -3.69, "asymmetry": 0.0, "isotope": "59Co", "quadrupole_coupling_size_MHz": 37.4, "highest_NQR_line_MHz": 8.02}, "Ir": {"Vzz_1e21_V_per_m2": -6.08, "asymmetry": 0.0, "Vzz_axis": "along c", "isotope": "191Ir", "quadrupole_coupling_size_MHz": 120, "highest_NQR_line_MHz": 60.0}, "Pt1": {"Vzz_1e21_V_per_m2": null}, "Pt2": {"Vzz_1e21_V_per_m2": -1.15, "asymmetry": 0.14}}}, "structure": {"cell": {"a": 3.867, "c": 15.747}, "sites": [["Co", "2a", 0, 0, 0], ["Ir", "2b", 0, 0, 0.5], ["Pt", "4e", 0, 0, 0.2529], ["Pt", "8g", 0, 0.5, 0.1185]], "relaxed_in": "r²SCAN", "starting_structure": "a calculated one from the Alexandria database"}, "ground_state": {"method": "r²SCAN", "program": "dft", "energy_above_hull_meV_per_atom": 25, "magnetic_order": "antiferromagnetic"}, "notes_on_the_results": {"notes": ["In 10²¹ V/m², Vzz comes out as +2.13 (asymmetry 0.00) at Pt1. That isn't given as a value, since it changes much with the k-points.", "By Löwdin's projections in the DFT code, Ir's d orbitals hold 7.93 electrons, and dxy + dx²−y² − (dxz + dyz)/2 − dz² is +0.09, with z along the axis of Vzz. These counts move charge from anions to cations, so they compare only between sites with like neighbours, and to about 0.03 electron. A positive imbalance makes Vzz more positive, but uneven p orbitals, which aren't counted, often outweigh it.", "The gradient at Pt2 is what is left of large parts that cancel.", "The gradient at Ir is less sure than the known error says.", "At Co and Pt2, a coarser mesh of k-points may change the gradient by up to a quarter, or by 0.04 × 10²¹ V/m² where it is small.", "We haven't compared a gradient at Pt2 with measurement, so the known error doesn't cover it."]}, "run_times": {"this_property": ["r²SCAN single point with electric field gradients (16 atoms, 864 k-points, spin-polarised): 34 s on 16 vCPUs (AMD EPYC).", "r²SCAN single point with electric field gradients on a coarser k-mesh as a check (16 atoms, 392 k-points, spin-polarised): 68 s on 4 vCPUs (Intel Xeon).", "r²SCAN single point (16 atoms, 392 k-points, spin-polarised): 44 s on 16 vCPUs (AMD EPYC).", "Together these used 25 vCPU-minutes."]}}